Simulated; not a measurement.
{"formula": "HgPu(PO4)2", "space_group": "C2/m", "property": "magnetic ordering temperature, exchange couplings and magnons", "method": {"name": "r²SCAN+U (U = 1 eV on Pu) fit to collinear orders' energies, with a classical Monte Carlo", "program": "The DFT code and UppASD 6.0.2", "known_error": "Our tests had too few crystals with such spins to give its error."}, "notes": ["These values belong to the calculated collinear order, which may well not be the real one, and another order would have others.", "The couplings are from the energies of collinear orders, with the relaxed crystal held. 10 runs were made, in cells of up to 24 atoms. The k-meshes have 24 to 36 points.", "The Curie–Weiss temperature is much rougher than an ordering temperature, and can have the wrong sign where couplings compete.", "With the same couplings, quantum spins S would have mean-field and Curie–Weiss temperatures (S + 1)/S times as large as these classical ones.", "With a U the couplings and magnons may still be too strong. Classical spins order too low, which can hide that in the temperature.", "The remaining notes are on the crystal's structure and ground state.", "r²SCAN+U can choose the wrong magnetic order, or give one to a crystal that really has none."], "caution": "Some of these results are doubtful; see the notes after them.", "structure": {"cell": {"a": 8.77, "b": 5.702, "c": 7.679, "beta": 101.09}, "sites": [["Hg", "2a", 0, 0, 0], ["Pu", "2c", 0, 0, 0.5], ["P", "4i", 0.3275, 0, 0.2704], ["O", "4i", 0.2248, 0, 0.4111], ["O", "4i", 0.2319, 0, 0.0794], ["O", "8j", 0.0699, 0.2788, 0.7062]], "relaxed_in": "r²SCAN+U (U = 1 eV on Pu)", "starting_structure": "a calculated one from the Alexandria database"}, "values": {"curie_temperature_K": null}, "ground_state": {"method": "r²SCAN+U", "program": "dft", "energy_above_hull_meV_per_atom": 0, "magnetic_order": "ferromagnetic", "kind_of_order_is_decided_in_this_method": false}, "notes_on_the_results": {"notes": ["Because of the f moments of Pu, none of the figures below is given as a value.", "They are fitted to E = −Σ J e·e over pairs of unit vectors, so a positive J favours parallel spins. There are 4 couplings, out to 8.6 Å, which take in those of longer bonds. Of the couplings, 1 is too small to tell from none, and taken as none. The fit misses the energies by 0.00 meV per spin, where those energies span 0.54 meV per spin. The spins are Pu 4.0 μB, by the orders' net moments. Spin–orbit coupling is left out, and the functional describes the f moments of Pu badly, so what follows may be far from the truth. One of the orders lies 0.07 meV per spin below the calculated order.", "The chief couplings in meV, each with the first atom's number of such neighbours: Pu–Pu +0.12 (4 at 5.23 Å), −0.15 (2 at 5.70 Å), 0.00 (4 at 8.57 Å).", "All of one atom's couplings add up to: Pu +0.17 meV.", "Cooled in UppASD, the model ends in a spiral or canted state, 0.11 meV per spin below this order. That gain is 57.1% of the cooled state's energy. In that state the Pu–Pu pairs at 5.23 Å that are parallel in this order have a mean cosine of +0.42, and the Pu–Pu pairs at 5.70 Å that are parallel in this order have a mean cosine of −0.65.", "In a classical Monte Carlo (UppASD) the cooled state orders at 0.46 K, against 1.5 K in mean field. That state isn't the collinear order that was calculated. In one direction its order has next to no stiffness, since its layers or chains are hardly coupled or since couplings cancel, and a lone layer or chain of such spins never quite orders. So the Monte Carlo's figure is only an estimate: the temperature at which the order spreads across the finite sample that was simulated, or across one of its layers. Whether and where the real crystal orders would depend on its anisotropy and on quantum fluctuations, which are left out. The Curie–Weiss temperature is +0.65 K for these classical spins.", "The remaining notes are on the crystal's structure and ground state.", "The ground state's moments on plutonium are the spins alone, without the orbital moments that spin–orbit coupling brings. The real moments on plutonium, and their order, may be quite different, or they may vanish.", "The magnetic order is undecided, since the lowest states are too close to rank with confidence.", "The gap depends on the order: in r²SCAN+U and on the same k-points, another state, with opposed spins and no net moment, has a gap that is 0.33 eV wider."]}, "run_times": {"this_property": ["r²SCAN+U single point, 6 runs (24 atoms, spin-polarised): from 24 s (36 k-points) to 45 s (30 k-points) on 16 vCPUs (Intel Xeon), summing to 3.2 min.", "r²SCAN+U single point, 4 runs (24 atoms, 24 k-points, spin-polarised): 82 s to 2.2 min each on 4 vCPUs (Intel Xeon), summing to 7.8 min.", "UppASD, classical Heisenberg Monte Carlo temperature scan with the model's ground state (1 spin and 5 couplings per cell, supercells of some thousands of spins): 30 s on 16 vCPUs (AMD EPYC).", "Together these used 90 vCPU-minutes."]}}